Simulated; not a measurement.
{"formula": "CoZn", "space_group": "P4/mmm", "property": "magnetic ground state among collinear orders", "method": {"name": "r²SCAN", "program": "dft", "known_error": "On metals of V to Ni other than oxides and halides in our tests, it told rightly whether a magnet has a net moment or is an antiferromagnet in 82 of 96, made strong magnets' net moments 14% too large on average, and gave moments to 13 of 22 that have no magnetic order. Its competing phases and elements may have used any of our builds. Put on one zero, their energies agreed within 0.13 meV per atom in nine of ten, but about one magnetic run in fifty ended in another state."}, "notes": ["The moments are spins alone, and a site's is that within a sphere whose radius is about 0.4 of its atom's shortest bond.", "r²SCAN puts the magnetic metals Cr, Fe and Co too low in energy beside many of their compounds, so one that has been made can seem unstable, most of all where that element is among its competing phases.", "Plain r²SCAN's moments in the antiferromagnetic metals that we tested were about right where the measured ones are large, but 1 to 2 μB too high where those are about 2 μB or less. Plain r²SCAN also gives moments, small or large, to many metals that have no magnetic order."], "caution": "Some of these results are doubtful; see the notes after them.", "structure": {"cell": {"a": 2.513, "c": 3.815}, "sites": [["Co", "1a", 0, 0, 0], ["Zn", "1d", 0.5, 0.5, 0.5]], "relaxed_in": "r²SCAN", "starting_structure": "a calculated one from the Alexandria database"}, "values": {"magnetic_order": "antiferromagnetic", "kind_of_order_is_decided_in_this_method": true, "net_moment_μB_per_formula_unit": 0.0, "site_moments_μB": {"Co": [1.82, -1.82]}, "list_of_orders": [{"order": "the ground state's order (spins opposed in none of the Co–Co pairs at 2.50 Å, none at 3.54 Å and all at 3.86 Å)", "energy_meV_per_magnetic_atom": -31}, {"order": "parallel spins", "energy_meV_per_magnetic_atom": 0}, {"order": "spins opposed in half of the Co–Co pairs at 2.50 Å, all at 3.54 Å and all at 3.86 Å", "energy_meV_per_magnetic_atom": 23}, {"order": "spins opposed in half of the Co–Co pairs at 2.50 Å, half at 3.54 Å and all at 3.86 Å", "energy_meV_per_magnetic_atom": 108}, {"order": "spins opposed in all of the Co–Co pairs at 2.50 Å, none at 3.54 Å and none at 3.86 Å", "energy_meV_per_magnetic_atom": 126}]}, "ground_state": {"method": "r²SCAN", "program": "dft", "energy_above_hull_meV_per_atom": 71}, "notes_on_the_results": {"notes": ["By their coarse meshes of k-points, the list's energies can be several meV off.", "Another structure of this formula, one from Alexandria in space group P4/nmm, lies 9 meV per atom below the crystal.", "Spins are parallel out to 3.55 Å, and opposed in all of the Co–Co pairs at 3.82 Å and in all at 4.57 Å. The spins form alternating (001) layers, 3.8 Å apart.", "This is the lowest state found from nine collinear starts. The list's distances and energies, per Co, are from rougher runs with fewer k-points, on the structure relaxed from parallel spins. With the two compared states relaxed and with the full k-points, this state lies 34 meV per Co below parallel spins. The list leaves out further states, from +110 up."]}}